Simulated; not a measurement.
{"material": "amorphous SiO₂/largely crystalline HfO₂ with an oxide layer of 75% Ti and 25% Li", "family": "dipole layers between amorphous silica and largely crystalline hafnia", "design": {"dopant": "Li", "codopant": "Ti", "share": 75}, "added_cations_1e14_per_cm2": {"Li": 1.81, "Ti": 5.44}, "method": "Learned potentials made this structure. NEP89 quenched the two films, and PET-MAD relaxed them, and then, with every mass set to 25 u, melted the middle of the stack at 5000 K, held it at 3200 K for 4.5 ps, cooled it to 1400 K in 9 ps and then to 100 K, and relaxed it. r²SCAN at 500 eV (PAW, Γ point, dipole correction) then relaxed it for up to 12 steps, towards 0.12 eV/Å. Atoms tagged 0 stayed where the potentials put them, and those tagged 2 moved as one body. The undoped stacks' and crystalline oxides' values were calculated beforehand in the DFT code, with the same PAW files. A threshold shift is the vacuum step of a blank, which is the same stack with a layer of HfO₂, less this stack's.", "check_against_measurements": "This method missed its check: for six elements, differences between mean shifts were 0.32 V off, where 0.25 was allowed and predicting no change gives 0.44. That supports a large change's direction, and not its size. The other quantities are unchecked. No measured shift was compared for Li. Measured with Ti alone, in other stacks: about +0.25 V for 1 nm of its oxide (Maeng et al., Applied Physics Letters 96, 082905, 2010).", "limits": "There is no silicon channel, gate metal or fixed charge, and the layer was put at the interface by hand. The potentials have no explicit long-range electrostatics. PET-MAD's energies favour large dipoles more than r²SCAN's do, so it probably exaggerates differences between layers. The slab's free faces can set its gap. The melt's height is fixed by an assumed volume for each oxide, which the added thickness mostly repeats.", "note": "This is one small glass. Its step scatters from glass to glass by 0.6 to 1.2 V, depending on the layer, so only the mean of many is a prediction. A state's shares are as the DFT code divides it among the atoms, and another division would give other shares.", "zero_of_the_shifts": "The blank only adds HfO₂ to HfO₂, which should shift nothing, yet its vacuum step lies 0.26 ± 0.05 V from that of the stack with no layer, for an unknown cause. So the zero of these shifts is unsure by about that much, and those from the blank were mostly more negative than the measured ones.", "threshold_shift_of_all_cells_V": {"mean": -0.454, "standard_error": 0.077, "cells": 128, "mean_from_the_stack_with_no_layer": -0.189}, "r2SCAN": {"vacuum_step_hafnia_less_silica_eV": -2.126, "slab_gap_eV": 2.343, "highest_filled_state_shares": {"O": 0.93, "Si": 0.04, "Hf": 0.0, "Ti": 0.0, "Li": 0.02}, "lowest_empty_state_shares": {"O": 0.23, "Si": 0.0, "Hf": 0.04, "Ti": 0.72, "Li": 0.0}, "threshold_shift_V": 0.503, "largest_force_left_eV_per_angstrom": 0.08, "dopants": {"Li": {"effective_coordination_number": 1.72, "oxygen_bond_angstrom": 1.859, "share_of_its_oxygens_on_Si": 0.5, "share_of_its_oxygens_on_Hf": 0.75}, "Ti": {"effective_coordination_number": 4.33, "oxygen_bond_angstrom": 1.867, "share_of_its_oxygens_on_Si": 0.28, "share_of_its_oxygens_on_Hf": 0.72}}, "Si_O_Si_bridges": 41, "oxygens_on_one_Si": 14, "O_O_bonds": 0}, "structure_from_the_learned_potentials": {"cell_angstrom": [10.5, 10.5, 28.0], "elements": "O Si O Si O O O Si Si Si Si O O O O O O O Si O O O O O O O O Si Si O O O Si Si Si Si O O O O O Si O Si Si O O Si O O O Si Si Si O O Si O O O O O O O O O O Si Si O O Si O O O O Hf O Hf O Hf O O O O O O O Hf O O O O Hf O Hf Hf Hf Hf Hf O O O O O O O O Hf Hf O O O O O O O O Hf Hf O O Hf O Hf O O Hf O Hf O Hf O O Hf O Hf O Hf Hf O Hf O O O O O O Ti Ti O O Ti O Ti Ti O O O Li O O O Li Ti", "tags": "111000110111011110001100110111010010110011110001111000000001000001000001122112111111121221121221221122221211112111222112122222222112112122121122111111111111111111111", "positions_angstrom": [[9.33, 2.681, 11.945], [10.472, 0.824, 15.594], [6.217, 2.897, 9.128], [8.991, 2.382, 6.159], [5.299, 9.043, 7.058], [9.316, 6.219, 5.073], [3.099, 8.457, 11.384], [8.594, 1.261, 11.605], [4.609, 7.704, 7.641], [10.389, 3.751, 12.573], [5.862, 4.266, 9.921], [1.94, 9.49, 9.302], [9.418, 9.768, 7.421], [3.921, 1.972, 13.418], [7.15, 5.337, 9.704], [5.017, 6.87, 15.351], [4.459, 4.957, 9.4], [3.86, 3.095, 7.947], [1.38, 1.75, 6.518], [6.755, 5.609, 5.066], [4.949, 10.222, 14.603], [4.159, 7.779, 9.199], [10.026, 8.776, 5.072], [5.055, 3.831, 5.807], [5.67, 3.849, 11.481], [1.28, 2.952, 12.747], [8.08, 2.36, 7.513], [2.684, 8.126, 9.866], [0.771, 5.464, 10.066], [0.274, 5.0, 11.563], [10.437, 7.407, 7.271], [8.169, 1.4, 10.049], [5.292, 5.45, 5.739], [2.692, 6.386, 6.09], [2.476, 0.542, 9.133], [8.342, 5.941, 8.699], [7.173, 4.326, 13.609], [9.82, 5.592, 9.323], [0.071, 2.704, 6.432], [8.96, 0.892, 5.455], [1.836, 4.35, 9.478], [2.123, 8.861, 12.606], [6.177, 2.2, 14.948], [9.732, 8.833, 11.4], [9.948, 10.167, 5.923], [8.339, 5.241, 7.258], [8.464, 3.611, 5.24], [7.281, 1.725, 8.761], [8.558, 7.882, 11.813], [1.647, 6.848, 9.887], [2.034, 6.054, 15.668], [4.161, 2.634, 6.425], [5.199, 0.071, 7.573], [8.218, 5.172, 5.639], [0.951, 0.298, 5.92], [2.693, 2.35, 5.753], [10.4, 7.28, 5.64], [2.547, 5.174, 7.183], [3.906, 0.121, 8.552], [10.056, 8.746, 9.773], [8.208, 7.57, 8.54], [5.4, 6.366, 7.106], [3.919, 6.022, 5.056], [6.625, 0.3, 8.281], [1.715, 1.569, 8.082], [9.098, 0.853, 14.73], [4.995, 1.237, 6.447], [9.597, 8.398, 8.271], [3.162, 4.442, 8.511], [3.12, 7.67, 6.984], [1.366, 6.71, 5.239], [8.293, 4.623, 14.755], [7.985, 8.2, 17.19], [1.918, 9.736, 22.94], [1.919, 6.239, 22.944], [4.465, 4.5, 13.958], [1.575, 2.94, 17.572], [1.917, 2.736, 22.94], [9.292, 7.76, 18.818], [7.403, 0.674, 16.922], [3.931, 1.047, 18.825], [0.243, 6.197, 19.323], [5.302, 4.329, 17.014], [2.746, 4.938, 17.836], [10.274, 1.706, 17.012], [4.324, 4.489, 20.93], [5.132, 6.259, 19.265], [9.573, 4.494, 20.929], [3.069, 7.987, 22.516], [5.538, 2.693, 19.183], [0.263, 9.826, 19.157], [9.577, 7.986, 20.931], [2.239, 0.99, 17.523], [3.066, 0.987, 22.513], [6.844, 0.989, 21.127], [6.585, 2.671, 17.034], [0.483, 9.737, 21.411], [5.734, 6.238, 21.415], [1.567, 9.376, 17.63], [9.345, 4.493, 18.817], [9.57, 0.993, 20.928], [1.598, 4.489, 21.126], [9.61, 9.741, 22.879], [9.608, 2.741, 22.88], [8.149, 2.756, 18.591], [9.611, 6.238, 22.886], [9.535, 10.452, 11.726], [9.726, 4.367, 13.956], [3.786, 5.036, 15.707], [4.38, 4.376, 18.867], [6.848, 4.49, 21.124], [0.208, 4.553, 17.297], [0.203, 2.7, 19.292], [2.622, 7.553, 17.904], [4.32, 0.988, 20.93], [7.17, 6.238, 22.943], [4.36, 9.739, 22.888], [3.073, 9.711, 19.075], [3.423, 1.165, 15.426], [8.315, 0.989, 22.512], [2.953, 3.154, 15.989], [4.36, 6.236, 22.884], [8.32, 7.988, 22.514], [1.603, 7.988, 21.124], [3.066, 4.486, 22.514], [7.167, 2.74, 22.941], [6.85, 7.987, 21.126], [5.73, 2.74, 21.414], [7.169, 9.737, 22.941], [9.358, 1.097, 18.772], [4.811, 1.342, 17.034], [5.731, 9.737, 21.415], [7.17, 8.871, 14.798], [8.212, 6.085, 18.792], [0.481, 2.739, 21.411], [8.264, 9.785, 19.073], [8.318, 4.489, 22.514], [1.595, 0.988, 21.124], [7.136, 0.464, 14.477], [0.483, 6.239, 21.414], [3.023, 9.631, 16.108], [4.334, 8.106, 18.797], [4.325, 7.994, 20.933], [4.357, 2.738, 22.883], [8.078, 6.21, 15.185], [0.158, 9.823, 16.163], [1.389, 1.317, 14.998], [2.601, 1.354, 10.534], [6.912, 9.677, 17.836], [1.338, 6.161, 17.306], [5.503, 8.498, 17.121], [7.288, 1.078, 12.594], [4.155, 8.657, 15.086], [8.04, 3.775, 16.118], [5.619, 3.366, 13.28], [6.839, 7.454, 15.786], [0.607, 8.429, 12.259], [0.152, 7.662, 17.285], [5.593, 9.843, 19.246], [9.613, 8.316, 15.752], [2.955, 2.816, 19.092], [2.119, 10.46, 12.863], [2.891, 8.19, 13.877], [7.9, 6.269, 11.847], [2.464, 1.637, 12.349]]}, "structure_after_r2SCAN": {"cell_angstrom": [10.5, 10.5, 28.0], "elements": "O Si O Si O O O Si Si Si Si O O O O O O O Si O O O O O O O O Si Si O O O Si Si Si Si O O O O O Si O Si Si O O Si O O O Si Si Si O O Si O O O O O O O O O O Si Si O O Si O O O O Hf O Hf O Hf O O O O O O O Hf O O O O Hf O Hf Hf Hf Hf Hf O O O O O O O O Hf Hf O O O O O O O O Hf Hf O O Hf O Hf O O Hf O Hf O Hf O O Hf O Hf O Hf Hf O Hf O O O O O O Ti Ti O O Ti O Ti Ti O O O Li O O O Li Ti", "tags": "111000110111011110001100110111010010110011110001111000000001000001000001122112111111121221121221221122221211112111222112122222222112112122121122111111111111111111111", "positions_angstrom": [[9.524, 2.781, 11.791], [10.788, 1.103, 15.362], [6.208, 2.891, 9.084], [8.991, 2.382, 6.159], [5.299, 9.043, 7.058], [9.316, 6.219, 5.073], [3.13, 8.467, 11.351], [8.744, 1.379, 11.505], [4.609, 7.704, 7.641], [10.537, 3.868, 12.458], [5.881, 4.279, 9.844], [1.934, 9.535, 9.318], [9.418, 9.768, 7.421], [4.127, 2.118, 13.271], [7.143, 5.355, 9.669], [5.315, 7.126, 15.132], [4.466, 4.97, 9.376], [3.86, 3.095, 7.947], [1.38, 1.75, 6.518], [6.755, 5.609, 5.066], [5.265, 10.405, 14.391], [4.177, 7.804, 9.194], [10.026, 8.776, 5.072], [5.055, 3.831, 5.807], [5.765, 3.875, 11.402], [1.448, 3.111, 12.608], [8.08, 2.36, 7.513], [2.698, 8.166, 9.832], [0.798, 5.527, 10.001], [0.363, 5.161, 11.524], [10.437, 7.407, 7.271], [8.242, 1.453, 9.981], [5.292, 5.45, 5.739], [2.692, 6.386, 6.09], [2.49, 0.574, 9.131], [8.342, 5.941, 8.699], [7.359, 4.548, 13.45], [9.828, 5.604, 9.298], [0.071, 2.704, 6.432], [8.96, 0.892, 5.455], [1.838, 4.37, 9.465], [2.198, 8.953, 12.569], [6.364, 2.405, 14.825], [9.783, 8.893, 11.396], [9.948, 10.167, 5.923], [8.339, 5.241, 7.258], [8.464, 3.611, 5.24], [7.282, 1.725, 8.739], [8.611, 7.966, 11.862], [1.665, 6.899, 9.797], [2.298, 6.238, 15.435], [4.161, 2.634, 6.425], [5.199, 0.071, 7.573], [8.218, 5.172, 5.639], [0.951, 0.298, 5.92], [2.693, 2.35, 5.753], [10.4, 7.28, 5.64], [2.547, 5.174, 7.183], [3.906, 0.121, 8.552], [10.073, 8.744, 9.771], [8.208, 7.57, 8.54], [5.4, 6.366, 7.106], [3.919, 6.022, 5.056], [6.625, 0.3, 8.281], [1.715, 1.569, 8.082], [9.402, 1.141, 14.515], [4.995, 1.237, 6.447], [9.597, 8.398, 8.271], [3.162, 4.442, 8.511], [3.12, 7.67, 6.984], [1.366, 6.71, 5.239], [8.494, 4.818, 14.586], [8.278, 8.418, 17.016], [2.276, 10.012, 22.705], [2.276, 6.514, 22.71], [4.662, 4.706, 13.754], [1.887, 3.197, 17.343], [2.274, 3.011, 22.706], [9.624, 8.011, 18.595], [7.729, 0.922, 16.706], [4.21, 1.302, 18.635], [0.59, 6.475, 19.086], [5.599, 4.587, 16.805], [3.049, 5.233, 17.632], [10.586, 1.969, 16.789], [4.681, 4.764, 20.696], [5.453, 6.536, 19.028], [9.93, 4.77, 20.695], [3.426, 8.263, 22.281], [5.869, 2.98, 18.961], [0.598, 10.097, 18.93], [9.934, 8.262, 20.696], [2.539, 1.249, 17.345], [3.423, 1.262, 22.278], [7.201, 1.265, 20.892], [6.855, 2.915, 16.914], [0.84, 10.012, 21.176], [6.091, 6.514, 21.18], [1.884, 9.636, 17.388], [9.664, 4.728, 18.59], [9.927, 1.268, 20.693], [1.956, 4.764, 20.891], [9.967, 10.016, 22.644], [9.965, 3.016, 22.646], [8.477, 2.991, 18.414], [9.968, 6.514, 22.652], [9.617, 10.529, 11.665], [9.916, 4.45, 13.861], [4.082, 5.296, 15.493], [4.68, 4.662, 18.638], [7.205, 4.765, 20.89], [0.512, 4.805, 17.075], [0.536, 2.97, 19.068], [2.966, 7.822, 17.607], [4.677, 1.263, 20.696], [7.528, 6.513, 22.709], [4.718, 10.015, 22.654], [3.386, 9.952, 18.858], [3.78, 1.423, 15.251], [8.672, 1.264, 22.278], [3.306, 3.398, 15.833], [4.718, 6.511, 22.649], [8.677, 8.263, 22.28], [1.96, 8.263, 20.89], [3.423, 4.761, 22.28], [7.524, 3.016, 22.707], [7.208, 8.262, 20.892], [6.087, 3.015, 21.18], [7.526, 10.012, 22.706], [9.697, 1.345, 18.55], [5.139, 1.54, 16.885], [6.088, 10.013, 21.181], [7.552, 9.121, 14.642], [8.554, 6.334, 18.61], [0.838, 3.014, 21.177], [8.594, 10.05, 18.858], [8.675, 4.764, 22.279], [1.952, 1.263, 20.889], [7.423, 0.694, 14.372], [0.84, 6.515, 21.18], [3.344, 9.933, 15.915], [4.65, 8.368, 18.558], [4.682, 8.269, 20.699], [4.714, 3.013, 22.648], [8.332, 6.418, 14.996], [0.483, 10.095, 15.917], [1.72, 1.61, 14.797], [2.67, 1.423, 10.504], [7.236, 9.925, 17.626], [1.634, 6.416, 17.073], [5.812, 8.762, 16.89], [7.445, 1.311, 12.51], [4.422, 8.883, 14.894], [8.268, 4.011, 15.975], [5.812, 3.5, 13.179], [7.149, 7.696, 15.589], [0.665, 8.528, 12.279], [0.459, 7.933, 17.043], [5.926, 10.087, 19.028], [9.945, 8.59, 15.471], [3.279, 3.096, 18.863], [2.224, 10.554, 12.792], [3.049, 8.355, 13.831], [7.776, 6.425, 11.873], [2.584, 1.744, 12.305]]}, "run_times": ["melt and quench of 2 cells with the learned potential PET-MAD, 64 runs (165 atoms): 2,270 to 5,485 s each on 4 vCPUs (AMD EPYC, Intel Xeon).", "r²SCAN relaxation, 128 runs (165 atoms): 124 to 843 s each on 16 vCPUs (AMD EPYC, Intel Xeon).", "HSE06 single point, 4 runs (165 atoms): 485 to 1,230 s each on 16 vCPUs (AMD EPYC, Intel Xeon)."]}